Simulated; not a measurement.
{"series": "recombinative desorption, as the cover of the other sites changes (reaction: H* + H* → H₂(g); crystal: Si₀.₅Ge₀.₅; face: (001)-2×1; at neighbouring atoms of two dimers in one row (Si–H and Si–H))", "what_changes": "the cover of the other sites", "about": "These values are gathered from the members' own records, and the series may have further members that aren't given here. A pair of members is compared in the methods that have both. The methods disagree on it if two put it in opposite orders, each by more than any stated margin, and it's otherwise too close to tell if one is within that margin. Signs are counted likewise. A percentage is null where the mean size is within the margin. Agreement between methods doesn't show that they're right.", "quantities": [{"quantity": "the barrier from the lowest earlier minimum on the surface to the saddle, in eV", "methods_and_checks": ["Plane-wave PAW DFT on slabs in the DFT code, with no zero-point terms. A learned potential proposed the structures, r²SCAN+rVV10 converged them, and any other method is a single point on those. This sort of step missed our check against measurements. Against 6 measured barriers to the desorption of H₂ from Si, Ge and diamond, and of HCl and HBr from Ge, with zero-point terms added and the lowest of our mechanisms for each, r²SCAN+rVV10 was off by 0.33 eV on average (15% of their mean size), and too high in 4. On the same structures the error was 0.34 eV (15%) in HSE06-D3(BJ), 0.43 eV (19%) in rev-vdW-DF2, 0.49 eV (21%) in RPBE. Of 8 differences over 0.3 eV between those cases, r²SCAN+rVV10 had the right sign in 8, and was off by 0.63 eV (39%) on average. Most of the references rest on desorption peaks with an assumed prefactor, and are uncertain by about 15%. The largest misses, on diamond, are each for one mechanism. RPBE has no dispersion term, so can put a state that dispersion binds, as it does a large adsorbed molecule, far too high. The methods' agreement is therefore also counted without it."], "members": [{"member": "H", "r²SCAN+rVV10": 2.36, "HSE06-D3(BJ)": 2.34, "rev-vdW-DF2": 2.1, "RPBE": 2.15, "ωB97M-V": 2.86}, {"member": "none", "r²SCAN+rVV10": 2.02, "HSE06-D3(BJ)": 1.95, "rev-vdW-DF2": 1.78, "RPBE": 1.79}], "agreement": {"margin": 0.03, "all methods but RPBE": {"on_each_member's_sign": {"agree": 2, "disagree": 0}, "on_each_pair's_order": {"agree": 1, "disagree": 0}}, "all methods": {"on_each_member's_sign": {"agree": 2, "disagree": 0}, "on_each_pair's_order": {"agree": 1, "disagree": 0}}, "HSE06-D3(BJ) against r²SCAN+rVV10": {"on_each_member's_sign": {"agree": 2, "disagree": 0}, "on_each_pair's_order": {"agree": 1, "disagree": 0}, "mean_difference": -0.045, "mean_absolute_difference_as_percent_of_the_mean_size": 2.1, "mean_absolute_difference_in_changes_between_members_as_percent_of_their_mean_size": 14.7}, "rev-vdW-DF2 against r²SCAN+rVV10": {"on_each_member's_sign": {"agree": 2, "disagree": 0}, "on_each_pair's_order": {"agree": 1, "disagree": 0}, "mean_difference": -0.25, "mean_absolute_difference_as_percent_of_the_mean_size": 11.4, "mean_absolute_difference_in_changes_between_members_as_percent_of_their_mean_size": 5.9}, "RPBE against r²SCAN+rVV10": {"on_each_member's_sign": {"agree": 2, "disagree": 0}, "on_each_pair's_order": {"agree": 1, "disagree": 0}, "mean_difference": -0.22, "mean_absolute_difference_as_percent_of_the_mean_size": 10.0, "mean_absolute_difference_in_changes_between_members_as_percent_of_their_mean_size": 5.9}}}, {"quantity": "the largest rise on the whole way from the reactants to the products, any desorption included, in eV", "methods_and_checks": ["Plane-wave PAW DFT on slabs in the DFT code, with no zero-point terms. A learned potential proposed the structures, r²SCAN+rVV10 converged them, and any other method is a single point on those. This sort of step missed our check against measurements. Against 6 measured barriers to the desorption of H₂ from Si, Ge and diamond, and of HCl and HBr from Ge, with zero-point terms added and the lowest of our mechanisms for each, r²SCAN+rVV10 was off by 0.33 eV on average (15% of their mean size), and too high in 4. On the same structures the error was 0.34 eV (15%) in HSE06-D3(BJ), 0.43 eV (19%) in rev-vdW-DF2, 0.49 eV (21%) in RPBE. Of 8 differences over 0.3 eV between those cases, r²SCAN+rVV10 had the right sign in 8, and was off by 0.63 eV (39%) on average. Most of the references rest on desorption peaks with an assumed prefactor, and are uncertain by about 15%. The largest misses, on diamond, are each for one mechanism. RPBE has no dispersion term, so can put a state that dispersion binds, as it does a large adsorbed molecule, far too high. The methods' agreement is therefore also counted without it."], "members": [{"member": "H", "r²SCAN+rVV10": 2.36, "HSE06-D3(BJ)": 2.36, "rev-vdW-DF2": 2.26, "RPBE": 2.15, "ωB97M-V": 2.86}, {"member": "none", "r²SCAN+rVV10": 2.02, "HSE06-D3(BJ)": 1.95, "rev-vdW-DF2": 1.78, "RPBE": 1.79}], "agreement": {"margin": 0.03, "all methods but RPBE": {"on_each_member's_sign": {"agree": 2, "disagree": 0}, "on_each_pair's_order": {"agree": 1, "disagree": 0}}, "all methods": {"on_each_member's_sign": {"agree": 2, "disagree": 0}, "on_each_pair's_order": {"agree": 1, "disagree": 0}}, "HSE06-D3(BJ) against r²SCAN+rVV10": {"on_each_member's_sign": {"agree": 2, "disagree": 0}, "on_each_pair's_order": {"agree": 1, "disagree": 0}, "mean_difference": -0.035, "mean_absolute_difference_as_percent_of_the_mean_size": 1.6, "mean_absolute_difference_in_changes_between_members_as_percent_of_their_mean_size": 20.6}, "rev-vdW-DF2 against r²SCAN+rVV10": {"on_each_member's_sign": {"agree": 2, "disagree": 0}, "on_each_pair's_order": {"agree": 1, "disagree": 0}, "mean_difference": -0.17, "mean_absolute_difference_as_percent_of_the_mean_size": 7.8, "mean_absolute_difference_in_changes_between_members_as_percent_of_their_mean_size": 41.2}, "RPBE against r²SCAN+rVV10": {"on_each_member's_sign": {"agree": 2, "disagree": 0}, "on_each_pair's_order": {"agree": 1, "disagree": 0}, "mean_difference": -0.22, "mean_absolute_difference_as_percent_of_the_mean_size": 10.0, "mean_absolute_difference_in_changes_between_members_as_percent_of_their_mean_size": 5.9}}}, {"quantity": "the reaction energy, in eV", "methods_and_checks": ["Plane-wave PAW DFT on slabs in the DFT code, with no zero-point terms. A learned potential proposed the structures, r²SCAN+rVV10 converged them, and any other method is a single point on those. This sort of step missed our check against measurements. Against 6 measured barriers to the desorption of H₂ from Si, Ge and diamond, and of HCl and HBr from Ge, with zero-point terms added and the lowest of our mechanisms for each, r²SCAN+rVV10 was off by 0.33 eV on average (15% of their mean size), and too high in 4. On the same structures the error was 0.34 eV (15%) in HSE06-D3(BJ), 0.43 eV (19%) in rev-vdW-DF2, 0.49 eV (21%) in RPBE. Of 8 differences over 0.3 eV between those cases, r²SCAN+rVV10 had the right sign in 8, and was off by 0.63 eV (39%) on average. Most of the references rest on desorption peaks with an assumed prefactor, and are uncertain by about 15%. The largest misses, on diamond, are each for one mechanism. RPBE has no dispersion term, so can put a state that dispersion binds, as it does a large adsorbed molecule, far too high. The methods' agreement is therefore also counted without it."], "members": [{"member": "H", "r²SCAN+rVV10": 2.34, "HSE06-D3(BJ)": 2.36, "rev-vdW-DF2": 2.26, "RPBE": 2.11, "ωB97M-V": 2.75}, {"member": "none", "r²SCAN+rVV10": 1.85, "HSE06-D3(BJ)": 1.76, "rev-vdW-DF2": 1.57, "RPBE": 1.4}], "agreement": {"margin": 0.03, "all methods but RPBE": {"on_each_member's_sign": {"agree": 2, "disagree": 0}, "on_each_pair's_order": {"agree": 1, "disagree": 0}}, "all methods": {"on_each_member's_sign": {"agree": 2, "disagree": 0}, "on_each_pair's_order": {"agree": 1, "disagree": 0}}, "HSE06-D3(BJ) against r²SCAN+rVV10": {"on_each_member's_sign": {"agree": 2, "disagree": 0}, "on_each_pair's_order": {"agree": 1, "disagree": 0}, "mean_difference": -0.035, "mean_absolute_difference_as_percent_of_the_mean_size": 2.6, "mean_absolute_difference_in_changes_between_members_as_percent_of_their_mean_size": 22.4}, "rev-vdW-DF2 against r²SCAN+rVV10": {"on_each_member's_sign": {"agree": 2, "disagree": 0}, "on_each_pair's_order": {"agree": 1, "disagree": 0}, "mean_difference": -0.18, "mean_absolute_difference_as_percent_of_the_mean_size": 8.6, "mean_absolute_difference_in_changes_between_members_as_percent_of_their_mean_size": 40.8}, "RPBE against r²SCAN+rVV10": {"on_each_member's_sign": {"agree": 2, "disagree": 0}, "on_each_pair's_order": {"agree": 1, "disagree": 0}, "mean_difference": -0.34, "mean_absolute_difference_as_percent_of_the_mean_size": 16.2, "mean_absolute_difference_in_changes_between_members_as_percent_of_their_mean_size": 44.9}}}]}